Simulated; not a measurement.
{"formula": "NaLi3U2S6", "space_group": "C2/m", "property": "orbital make-up of the electronic states", "method": {"name": "r²SCAN, with Löwdin's projections of the states", "program": "our DFT code", "known_error": "In our tests on 61 crystals, our DFT code and VASP agreed within 0.05 eV on a centre and 1 point on a share nine times in ten, but another choice of orbitals often changes a share by 10 to 60% of itself, and typically moves a centre by 0.1 eV, or by 0.3 for an early metal's d and 0.7 for a metal's p."}, "notes": ["Our DFT code projects the states on free atoms' orbitals, made orthogonal by Löwdin's method, and our own script averages over energy, so counts and shares are approximate.", "A shell's centre is the mean energy of the middle 80% of its filled states, over all its element's atoms, and its marks are the means around their 10% and 90% points. Its count includes its share of the bonds, so a formally empty shell has one too.", "Energies are from the valence-band top, and states are counted down to −12 eV, or −17 for U 6d and S 3p. A shell may have gaps between its marks, so its centre is a mean and needn't be a level. Weight in a distant band can pull a mark far out, and the centre too.", "In reality the 5f states of U are much changed by spin–orbit coupling and by correlation, which are left out, so their figures are only a rough guide.", "The shares of the highest filled and the lowest empty state are means over any states that are degenerate with them. Those within 0.3 eV can differ, since a flatter band nearby can outweigh that state.", "The rest of the states lies in shells that aren't named, such as most elements' outer s, or in no orbital, as between the atoms. Most metals' empty p shells aren't projected on, so their neighbours' counts and shares take in part of that weight.", "The d shell of U is wide enough to take in part of the neighbours' states, so its weight in the filled states can be too high.", "The remaining notes are on the crystal's structure and ground state.", "A partly filled 5f shell has several states in r²SCAN, and a calculation can end in one that is up to 0.1 eV per atom above the lowest, with another gap and another ranking of the magnetic orders.", "The ground state's moments on uranium are the spins alone, without the orbital moments that spin–orbit coupling brings. The real moments on uranium, and their order, may be quite different, or they may vanish.", "r²SCAN puts the filled 5f levels of uranium too high and the empty ones too low, so the real gap may be much wider than r²SCAN's.", "r²SCAN can choose the wrong magnetic order, or give one to a crystal that really has none."], "caution": "The crystal's structure or ground state is in some doubt; see the notes after the results.", "values": {"filled_shells": {"U 6d": {"electrons_per_atom": 2.4, "centre_eV": null, "lower_mark_eV": null, "upper_mark_eV": -2.3}, "U 5f": {"electrons_per_atom": 2.9, "centre_eV": -1.14, "lower_mark_eV": -3.0, "upper_mark_eV": -0.2}, "S 3p": {"electrons_per_atom": 4.7, "centre_eV": -3.04, "lower_mark_eV": -4.4, "upper_mark_eV": -1.8}}, "shares_within_0.3_eV_of_the_valence_band_top_percent": {"U 5f": 82, "S 3p": 8, "U 6d": 7, "the rest": 2}, "shares_within_0.3_eV_of_the_conduction_band_bottom_percent": {"U 5f": 83, "S 3p": 8, "U 6d": 6, "the rest": 3}, "shares_of_the_highest_filled_state_percent": {"U 5f": 80, "S 3p": 10, "U 6d": 7, "the rest": 2}, "shares_of_the_lowest_empty_state_percent": {"U 5f": 83, "U 6d": 7, "S 3p": 7, "the rest": 4}, "other_spins_edge_below_the_valence_band_top_eV": 1.38, "other_spins_edge_above_the_conduction_band_bottom_eV": 0.96, "top_and_bottom_have_opposite_spins": false}, "structure": {"cell": {"a": 16.422, "b": 3.987, "c": 7.788, "beta": 101.49}, "sites": [["Na", "2a", 0, 0, 0], ["Li", "2c", 0, 0, 0.5], ["Li", "4i", 0.34, 0, 0.1635], ["U", "4i", 0.341, 0, 0.6798], ["S", "4i", 0.17, 0, 0.5726], ["S", "4i", 0.1743, 0, 0.0932], ["S", "4i", 0.4998, 0, 0.7355]], "relaxed_in": "r²SCAN", "starting_structure": "a calculated one from the Alexandria database"}, "ground_state": {"method": "r²SCAN", "program": "our DFT code", "energy_above_hull_meV_per_atom": null, "magnetic_order": "ferromagnetic", "kind_of_order_is_decided_in_this_method": false}, "notes_on_the_results": {"notes": ["Part of U 6d lies far down, among the s bands, which pull its lower mark down to −13.0 eV, and can pull its centre too, which comes out at −5.07 eV, so neither is given as a value.", "The remaining notes are on the crystal's structure and ground state.", "The magnetic order is undecided, since the lowest states are too close to rank with confidence.", "An order of the f orbitals shifts atoms by up to 0.02 Å, which is averaged out in the structure that is given.", "The f electrons can settle in several states here, and a plain start needn't reach the lowest. So after a first relaxation and search of the magnetic orders, our DFT code searched for it, on coarse settings and with no symmetry imposed. The r²SCAN structure and order were then found again, starting from that search's orbitals, which may have less symmetry than the structure that is given. A lower state may still exist, as in a larger cell. The crystal isn't compared with competing phases, since their orbitals weren't searched in that way. The ground state wasn't run with spin–orbit coupling, since such a run can't be started from chosen orbitals here."]}, "run_times": {"this_property": ["Our DFT code, r²SCAN single point with density of states (12 atoms, 128 k-points, 784-point k-mesh for the density of states, spin-polarised): 4.5 min on 16 vCPUs (Intel Xeon)."]}}